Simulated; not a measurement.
{"formula": "ZnTeO4", "space_group": "Pnc2", "property": "band gap", "method": {"name": "HSE06, without phonons or spin–orbit coupling, but for the values that name the coupling", "program": "dft", "known_error": "In our tests on 31 oxides and halides of Zn, Cd, Ga, In, Ge, Sn or Sb, HSE06's gap was nearly always narrower than the measured one, by 0.55 eV on average."}, "notes": ["The change that spin–orbit coupling makes to the gap is from HSE06 made self-consistent with it."], "structure": {"cell": {"a": 5.148, "b": 4.609, "c": 5.583}, "sites": [["Zn", "2a", 0, 0, 0], ["Te", "2b", 0.5, 0, 0.324], ["O", "4c", 0.1933, 0.2094, 0.2903], ["O", "4c", 0.3411, 0.7439, 0.5619]], "relaxed_in": "r²SCAN", "starting_structure": "a calculated one from the Alexandria database"}, "values": {"band_gap_eV": 2.27, "gap_type": "direct", "valence_top_at": "Γ", "conduction_bottom_at": "Γ", "least_direct_gap_eV": 2.27, "band_gap_with_spin_orbit_eV": 2.27, "least_direct_gap_with_spin_orbit_eV": 2.27}, "ground_state": {"method": "r²SCAN", "program": "dft", "energy_above_hull_meV_per_atom": 23, "band_gap_eV": 1.1, "band_gap_with_spin_orbit_eV": 1.1, "magnetic_order": "none"}, "notes_on_the_results": {"notes": ["The remaining notes are on the crystal's structure and ground state.", "The crystal lies 23 meV per atom above another structure of this formula, one built by analogy with a form of CuTeO₄, in space group Pbcn."]}, "run_times": {"this_property": ["HSE06 single point with band energies (12 atoms, 108 k-points, bands at 4 k-points): 20 s on 16 vCPUs (AMD EPYC).", "HSE06 single point (12 atoms, 36 k-points): 10 s on 16 vCPUs (AMD EPYC).", "HSE06+SOC single point (12 atoms, 36 k-points): 52 s on 16 vCPUs (AMD EPYC).", "Together these used 22 vCPU-minutes."]}}